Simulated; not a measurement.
{"formula": "K2ZrGe2O7", "space_group": "C2/c", "property": "point defect", "of": {"defect": "O vacancy", "site": ["O", "4e", 0, 0.1391, 0.25]}, "method": {"name": "HSE06 supercell at one k-point, with the atoms held where r²SCAN left them after a search in PBEsol, and corrected for its size", "program": "VASP 6.6.1, with our DFT code for the band gap and the permittivities, and pydefect 0.10.1 for the correction", "known_error": "Seven anion vacancies' levels were 0.5 eV from measured ones on average."}, "notes": ["The remaining notes are on the crystal's structure and ground state.", "The gap in r²SCAN is typically 20 to 30% too narrow, by our tests."], "caution": "Some of these results are doubtful; see the notes after them.", "values": {"host_band_gap_eV": 5.94, "stable_charges": null, "transition_levels": [{"charges": "+2/0", "above_valence_band_eV": 2.83, "below_conduction_band_eV": 3.11}, {"charges": "0/-2", "above_valence_band_eV": null, "below_conduction_band_eV": null}]}, "structure": {"cell": {"a": 9.992, "b": 5.56, "c": 12.964, "beta": 105.21}, "sites": [["K", "8f", 0.1502, 0.2088, 0.6795], ["Zr", "4c", 0.25, 0.25, 0], ["Ge", "8f", 0.0363, 0.2811, 0.3781], ["O", "4e", 0, 0.1391, 0.25], ["O", "8f", 0.1221, 0.4488, 0.8716], ["O", "8f", 0.1268, 0.3404, 0.1022], ["O", "8f", 0.1319, 0.0599, 0.4587]], "relaxed_in": "r²SCAN", "starting_structure": "a measured one from the Crystallography Open Database"}, "ground_state": {"method": "r²SCAN", "program": "our DFT code", "energy_above_hull_meV_per_atom": 0, "magnetic_order": "none"}, "notes_on_the_results": {"notes": ["Charges from +2 to −2 were calculated, in a supercell of 72 atoms whose images lie 9.7 Å apart. There, at one mean-value k-point, away from Γ, VASP relaxed 15 defect structures with PBEsol, and then, with r²SCAN, the best at each charge that the defect held. A relaxation stops, often at its first step in the second functional, once it is predicted to gain under 4 meV more in the first or 8 meV in the second, and that gain is counted. One that runs out of steps may have up to 50 meV left. The size correction (after Kumagai and Oba) uses a static permittivity of 10.4 to 13.9 by axis. Of three sites it is on the one that is lowest at a charge of +2, by 0.39 and 0.98 eV in PBEsol. Its other charges were started only there, and on another site its levels may differ. Of the four sites that O has, only three were calculated.", "VASP then ran HSE06 on five of the defect's structures and on the perfect cell, with the atoms held. Those are the states that were stable in r²SCAN or might become so, and the hybrid hasn't tested any other charge. The valence-band top is the perfect cell's highest level, moved by r²SCAN's step from its k-point to the true top, and the gap of 5.9 eV is HSE06's by our DFT code.", "The study in r²SCAN has these doubts. At a charge of −2, but for the move of the conduction-band bottom to HSE06's, electrons are bound hardly more deeply than in the perfect crystal, if at all, and may lie on the host. So that charge isn't counted. Whether a charge more negative than 0 is stable isn't known, since that turns on an energy that this method can't give. The hybrid ran only on its structures, so a level beside a charge of −2 isn't settled here either.", "As the Fermi level rises through the gap, the defect's charge seems to go from +2 to 0, then −2. (+2/0) lies 2.83 eV above the valence-band top and 3.11 eV below the conduction-band bottom. It takes more than one electron at once (negative U), and there the charge +1 lies 1.27 eV higher. (0/−2) isn't settled, and came out 5.13 eV above the valence-band top and 0.81 eV below the conduction-band bottom. It takes more than one electron at once (negative U), and there the charge −1 lies 0.30 eV higher.", "Counting from the valence-band top, the study from r²SCAN's energies, in the same gap, has (+2/0) at 2.73 eV; (0/−2) at 4.98 eV. Not all of that study's levels are settled.", "At a charge of +2, its 2 nearest Ge (at first 1.79 Å away) move about 0.9 Å outwards. At a charge of 0, its 2 nearest Ge (at first 1.79 Å away) move about 0.3 Å inwards. At a charge of −2, its 2 nearest Ge (at first 1.79 Å away) move about 0.2 Å inwards.", "HSE06 often makes so wide a gap too narrow, by a few tenths of an eV or, in the widest, by over 2 eV, so levels may lie further from one edge or both than is given, and one just inside the true gap may be missed."]}, "run_times": {"this_property": ["Our DFT code, r²SCAN single point (24 atoms, 32 k-points): 12 s on 4 vCPUs (AMD EPYC).", "Our DFT code, HSE06 single point with band energies (24 atoms, 15 k-points, bands at 2 k-points): 73 s on 16 vCPUs (Intel Xeon).", "Our DFT code, r²SCAN single point with band energies (24 atoms, 54 k-points, bands at 4 k-points): 30 s on 4 vCPUs (Intel Xeon).", "Our DFT code, r²SCAN DFPT Γ-point phonons, permittivity and Born charges with their ground state (24 atoms, 32 k-points, further k-points of its own for the field's response): 41 s on 16 vCPUs (AMD EPYC).", "pydefect, finite-size charge corrections, 20 runs: 2 to 4 s each on 4 vCPUs, summing to 48 s.", "Its runs, timed or not, include those on the perfect crystal, and the semilocal search for the defect's structures."]}}